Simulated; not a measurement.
{"material": "amorphous SiO₂/largely crystalline HfO₂ with an oxide layer of 50% Ra and 50% Th", "family": "dipole layers between amorphous silica and largely crystalline hafnia", "design": {"dopant": "Ra", "codopant": "Th", "share": 50}, "added_cations_1e14_per_cm2": {"Ra": 3.63, "Th": 3.63}, "method": "Learned potentials made this structure. NEP89 quenched the two films, and PET-MAD relaxed them, and then, with every mass set to 25 u, melted the middle of the stack at 5000 K, held it at 3200 K for 4.5 ps, cooled it to 1400 K in 9 ps and then to 100 K, and relaxed it. r²SCAN at 500 eV (PAW, Γ point, dipole correction) then relaxed it for up to 12 steps, towards 0.12 eV/Å. Atoms tagged 0 stayed where the potentials put them, and those tagged 2 moved as one body. The undoped stacks' and crystalline oxides' values were calculated beforehand in the DFT code, with the same PAW files. A threshold shift is the vacuum step of a blank, which is the same stack with a layer of HfO₂, less this stack's.", "check_against_measurements": "This method missed its check: for six elements, differences between mean shifts were 0.32 V off, where 0.25 was allowed and predicting no change gives 0.44. That supports a large change's direction, and not its size. The other quantities are unchecked. No measured shift was compared for Ra. No measured shift was compared for Th.", "limits": "There is no silicon channel, gate metal or fixed charge, and the layer was put at the interface by hand. The potentials have no explicit long-range electrostatics. PET-MAD's energies favour large dipoles more than r²SCAN's do, so it probably exaggerates differences between layers. The slab's free faces can set its gap. The melt's height is fixed by an assumed volume for each oxide, which the added thickness mostly repeats.", "note": "This is one small glass. Its step scatters from glass to glass by 0.6 to 1.2 V, depending on the layer, so only the mean of many is a prediction. A state's shares are as the DFT code divides it among the atoms, and another division would give other shares.", "zero_of_the_shifts": "The blank only adds HfO₂ to HfO₂, which should shift nothing, yet its vacuum step lies 0.26 ± 0.05 V from that of the stack with no layer, for an unknown cause. So the zero of these shifts is unsure by about that much, and those from the blank were mostly more negative than the measured ones.", "threshold_shift_of_all_cells_V": {"mean": -0.759, "standard_error": 0.076, "cells": 128, "mean_from_the_stack_with_no_layer": -0.494}, "r2SCAN": {"vacuum_step_hafnia_less_silica_eV": -0.25, "slab_gap_eV": 3.957, "highest_filled_state_shares": {"O": 0.82, "Si": 0.01, "Hf": 0.0, "Ra": 0.03, "Th": 0.14}, "lowest_empty_state_shares": {"O": 0.67, "Si": 0.14, "Hf": 0.03, "Ra": 0.06, "Th": 0.1}, "threshold_shift_V": -1.39, "largest_force_left_eV_per_angstrom": 0.101, "dopants": {"Ra": {"effective_coordination_number": 6.21, "oxygen_bond_angstrom": 2.812, "share_of_its_oxygens_on_Si": 0.32, "share_of_its_oxygens_on_Hf": 0.59}, "Th": {"effective_coordination_number": 5.39, "oxygen_bond_angstrom": 2.318, "share_of_its_oxygens_on_Si": 0.53, "share_of_its_oxygens_on_Hf": 0.24}}, "Si_O_Si_bridges": 43, "oxygens_on_one_Si": 10, "O_O_bonds": 0}, "HSE06_on_that_structure": {"vacuum_step_hafnia_less_silica_eV": -0.339, "slab_gap_eV": 4.969}, "structure_from_the_learned_potentials": {"cell_angstrom": [10.5, 10.5, 30.0], "elements": "O O Si O Si O Si O O O O Si O Si O O Si O O O O O O Si O O O O Si O O O Si Si Si O O Si O O Si O Si O O Si Si O O Si O Si Si O Si Si O O O O O O O O O O O Si O O Si Si O O Hf Hf O O O Hf Hf O O O O Hf Hf O Hf O Hf Hf O O O O O O O Hf Hf O O O O O O O O O Hf Hf O O O Hf Hf O O Hf O Hf O O O O Hf O Hf Hf O Hf Hf O O O O O Hf O Hf O O O Ra Ra O Th O O O O Ra Th Th O Th O O O Ra O O O", "tags": "00001100111011010101000000110000100001011011001110101111010001100100101011122122111212212221211121221111211112211212122221222111222112221212122111111111111111111111", "positions_angstrom": [[2.664, 7.051, 7.545], [5.564, 3.476, 8.016], [6.219, 0.589, 7.046], [2.446, 10.055, 8.956], [4.509, 4.262, 11.928], [7.234, 9.968, 10.52], [6.163, 3.412, 6.516], [1.375, 8.033, 5.512], [7.64, 9.133, 13.13], [6.834, 6.668, 10.154], [1.464, 0.085, 14.274], [8.824, 4.387, 7.334], [5.14, 5.753, 11.991], [5.114, 1.606, 11.853], [7.292, 1.156, 8.158], [1.064, 5.924, 11.513], [5.41, 6.345, 6.022], [4.158, 7.044, 9.927], [6.736, 7.254, 5.713], [0.066, 10.403, 10.014], [0.376, 8.959, 7.764], [8.032, 5.595, 8.014], [9.531, 3.603, 8.574], [0.558, 3.048, 8.596], [3.46, 4.846, 8.595], [6.916, 9.828, 6.312], [3.54, 1.322, 12.02], [5.929, 1.625, 10.427], [0.179, 8.973, 6.165], [4.008, 6.889, 5.328], [3.392, 2.081, 8.616], [5.607, 4.732, 5.698], [1.619, 5.2, 12.853], [7.649, 8.38, 6.504], [3.836, 6.4, 8.472], [9.908, 4.815, 6.193], [5.872, 1.86, 6.049], [10.223, 1.335, 10.706], [5.21, 6.528, 7.621], [1.254, 8.039, 10.028], [6.753, 4.996, 16.596], [7.77, 8.082, 8.114], [5.452, 6.957, 10.909], [9.423, 6.84, 9.981], [9.162, 8.438, 5.866], [3.307, 0.58, 7.994], [8.058, 6.814, 9.086], [0.568, 4.144, 13.493], [2.231, 3.548, 20.638], [0.934, 4.253, 6.088], [2.96, 4.302, 12.446], [4.21, 3.451, 8.88], [7.3, 0.965, 9.808], [5.838, 0.363, 12.654], [1.005, 9.387, 9.175], [6.637, 9.557, 11.997], [0.987, 2.714, 5.466], [4.49, 3.666, 10.449], [1.383, 4.032, 7.617], [1.86, 5.415, 5.454], [4.829, 0.07, 7.742], [0.723, 2.569, 10.16], [8.657, 1.647, 10.364], [2.594, 0.757, 6.539], [7.766, 3.491, 6.534], [8.127, 5.18, 15.758], [0.278, 0.039, 5.659], [2.464, 6.873, 5.925], [5.509, 8.358, 11.746], [0.528, 1.597, 7.848], [0.202, 7.22, 10.954], [1.073, 1.298, 6.318], [1.389, 6.732, 16.783], [3.696, 10.076, 15.944], [9.172, 5.418, 20.532], [2.545, 8.733, 24.251], [1.075, 8.736, 22.858], [10.15, 2.037, 18.732], [9.046, 8.744, 22.65], [2.547, 1.731, 24.25], [6.239, 6.622, 19.504], [10.294, 0.03, 21.032], [2.611, 10.455, 20.41], [1.4, 10.484, 24.672], [7.309, 4.858, 20.091], [2.546, 5.229, 24.248], [10.463, 3.482, 23.135], [6.636, 6.378, 17.508], [7.8, 5.235, 24.235], [3.844, 6.982, 24.621], [5.209, 6.984, 23.145], [3.371, 1.798, 20.366], [3.843, 10.482, 24.626], [4.893, 5.096, 19.031], [5.131, 10.377, 20.989], [5.364, 4.692, 15.795], [9.046, 1.734, 22.653], [5.369, 8.547, 19.167], [1.078, 5.232, 22.852], [5.207, 10.483, 23.148], [3.475, 5.178, 20.542], [10.379, 6.996, 21.042], [8.038, 7.288, 20.053], [2.493, 7.026, 20.501], [3.792, 8.737, 22.665], [9.987, 3.53, 20.884], [2.857, 8.526, 18.448], [4.826, 3.436, 20.994], [10.298, 5.446, 18.862], [6.321, 8.735, 22.852], [5.21, 3.483, 23.145], [1.008, 3.571, 18.796], [2.443, 5.198, 18.644], [6.324, 1.732, 22.858], [8.179, 10.066, 19.542], [10.465, 6.984, 23.134], [3.652, 8.772, 20.502], [9.096, 6.987, 24.603], [6.653, 10.482, 24.67], [7.798, 8.735, 24.237], [9.049, 5.236, 22.65], [4.409, 8.777, 17.179], [1.399, 3.484, 24.672], [9.095, 10.486, 24.613], [3.796, 1.73, 22.664], [10.446, 8.531, 18.768], [9.425, 8.767, 20.488], [9.909, 7.648, 15.006], [7.801, 1.732, 24.241], [10.461, 10.486, 23.138], [3.844, 3.479, 24.621], [6.256, 0.105, 19.345], [9.237, 1.634, 20.417], [6.324, 5.235, 22.851], [6.654, 3.487, 24.666], [1.402, 6.981, 24.666], [4.974, 6.857, 21.051], [9.094, 3.485, 24.606], [1.296, 6.998, 18.772], [3.795, 5.23, 22.665], [6.104, 3.386, 19.357], [1.077, 1.735, 22.856], [6.655, 6.986, 24.665], [6.094, 10.101, 17.356], [1.196, 0.221, 17.253], [5.441, 1.691, 15.662], [6.842, 3.623, 17.503], [1.888, 2.064, 13.468], [10.374, 8.115, 12.218], [4.953, 1.688, 18.94], [9.331, 10.444, 15.674], [0.986, 4.014, 16.746], [8.321, 8.518, 16.933], [10.324, 5.581, 15.49], [9.79, 9.67, 13.747], [3.057, 2.953, 15.123], [3.201, 5.108, 16.335], [7.3, 1.888, 20.015], [2.42, 2.159, 18.555], [5.347, 3.059, 12.679], [3.175, 8.548, 13.783], [10.451, 1.212, 12.294], [2.046, 6.088, 14.151], [4.18, 7.232, 16.018]]}, "structure_after_r2SCAN": {"cell_angstrom": [10.5, 10.5, 30.0], "elements": "O O Si O Si O Si O O O O Si O Si O O Si O O O O O O Si O O O O Si O O O Si Si Si O O Si O O Si O Si O O Si Si O O Si O Si Si O Si Si O O O O O O O O O O O Si O O Si Si O O Hf Hf O O O Hf Hf O O O O Hf Hf O Hf O Hf Hf O O O O O O O Hf Hf O O O O O O O O O Hf Hf O O O Hf Hf O O Hf O Hf O O O O Hf O Hf Hf O Hf Hf O O O O O Hf O Hf O O O Ra Ra O Th O O O O Ra Th Th O Th O O O Ra O O O", "tags": "00001100111011010101000000110000100001011011001110101111010001100100101011122122111212212221211121221111211112211212122221222111222112221212122111111111111111111111", "positions_angstrom": [[2.664, 7.051, 7.545], [5.564, 3.476, 8.016], [6.219, 0.589, 7.046], [2.446, 10.055, 8.956], [4.555, 4.217, 11.909], [7.203, 9.935, 10.444], [6.163, 3.412, 6.516], [1.375, 8.033, 5.512], [7.731, 9.075, 12.967], [6.844, 6.652, 10.146], [1.477, 0.028, 14.183], [8.824, 4.387, 7.334], [5.173, 5.717, 11.992], [5.113, 1.552, 11.832], [7.292, 1.156, 8.158], [1.092, 5.798, 11.323], [5.41, 6.345, 6.022], [4.17, 7.023, 9.927], [6.736, 7.254, 5.713], [0.07, 10.376, 10.021], [0.376, 8.959, 7.764], [8.032, 5.595, 8.014], [9.531, 3.603, 8.574], [0.558, 3.048, 8.596], [3.46, 4.846, 8.595], [6.916, 9.828, 6.312], [3.542, 1.276, 11.949], [5.932, 1.604, 10.41], [0.179, 8.973, 6.165], [4.008, 6.889, 5.328], [3.392, 2.081, 8.616], [5.607, 4.732, 5.698], [1.644, 5.138, 12.704], [7.649, 8.38, 6.504], [3.836, 6.4, 8.472], [9.908, 4.815, 6.193], [5.872, 1.86, 6.049], [10.219, 1.321, 10.7], [5.21, 6.528, 7.621], [1.286, 7.997, 9.956], [6.766, 4.957, 16.419], [7.77, 8.082, 8.114], [5.465, 6.921, 10.914], [9.441, 6.831, 9.944], [9.162, 8.438, 5.866], [3.307, 0.58, 7.994], [8.064, 6.812, 9.086], [0.582, 4.096, 13.339], [2.228, 3.484, 20.465], [0.934, 4.253, 6.088], [2.984, 4.239, 12.329], [4.21, 3.451, 8.88], [7.296, 0.949, 9.798], [5.848, 0.31, 12.626], [1.012, 9.374, 9.176], [6.643, 9.523, 11.938], [0.987, 2.714, 5.466], [4.575, 3.677, 10.414], [1.383, 4.032, 7.617], [1.86, 5.415, 5.454], [4.829, 0.07, 7.742], [0.722, 2.551, 10.147], [8.658, 1.626, 10.342], [2.594, 0.757, 6.539], [7.766, 3.491, 6.534], [8.138, 5.128, 15.59], [0.278, 0.039, 5.659], [2.464, 6.873, 5.925], [5.504, 8.331, 11.727], [0.528, 1.597, 7.848], [0.26, 7.148, 10.888], [1.073, 1.298, 6.318], [1.4, 6.641, 16.616], [3.713, 10.054, 15.836], [9.174, 5.343, 20.353], [2.528, 8.66, 24.076], [1.058, 8.664, 22.682], [10.154, 1.963, 18.562], [9.029, 8.672, 22.475], [2.53, 1.659, 24.075], [6.25, 6.562, 19.324], [10.299, -0.042, 20.871], [2.631, 10.385, 20.204], [1.383, 10.412, 24.497], [7.3, 4.808, 19.93], [2.529, 5.157, 24.073], [10.446, 3.41, 22.96], [6.634, 6.332, 17.333], [7.783, 5.162, 24.06], [3.827, 6.909, 24.446], [5.192, 6.911, 22.97], [3.371, 1.735, 20.163], [3.826, 10.41, 24.451], [4.894, 5.038, 18.842], [5.126, 10.317, 20.822], [5.399, 4.657, 15.593], [9.029, 1.661, 22.478], [5.366, 8.487, 19.009], [1.061, 5.159, 22.677], [5.19, 10.411, 22.973], [3.472, 5.106, 20.357], [10.371, 6.918, 20.88], [8.056, 7.221, 19.852], [2.493, 6.955, 20.34], [3.775, 8.665, 22.49], [9.967, 3.452, 20.729], [2.864, 8.438, 18.271], [4.826, 3.377, 20.821], [10.31, 5.363, 18.702], [6.304, 8.662, 22.677], [5.193, 3.41, 22.97], [1.012, 3.492, 18.578], [2.456, 5.131, 18.472], [6.307, 1.659, 22.683], [8.172, 10.014, 19.427], [10.448, 6.911, 22.959], [3.659, 8.695, 20.316], [9.08, 6.914, 24.428], [6.636, 10.409, 24.495], [7.782, 8.662, 24.062], [9.032, 5.163, 22.475], [4.424, 8.734, 17.012], [1.382, 3.411, 24.497], [9.078, 10.414, 24.438], [3.779, 1.658, 22.489], [10.464, 8.45, 18.614], [9.437, 8.695, 20.314], [9.863, 7.613, 14.925], [7.784, 1.66, 24.066], [10.444, 10.414, 22.963], [3.827, 3.406, 24.446], [6.259, 0.061, 19.181], [9.239, 1.555, 20.233], [6.307, 5.162, 22.676], [6.637, 3.414, 24.491], [1.385, 6.908, 24.491], [4.98, 6.781, 20.88], [9.077, 3.412, 24.431], [1.312, 6.927, 18.595], [3.778, 5.157, 22.49], [6.11, 3.336, 19.187], [1.06, 1.662, 22.681], [6.638, 6.913, 24.49], [6.107, 10.058, 17.216], [1.184, 0.097, 17.128], [5.498, 1.697, 15.589], [6.853, 3.589, 17.339], [1.901, 2.029, 13.447], [10.52, 7.993, 12.197], [4.965, 1.649, 18.755], [9.314, 10.442, 15.527], [0.968, 3.94, 16.558], [8.301, 8.492, 16.865], [10.319, 5.542, 15.318], [9.852, 9.594, 13.687], [3.115, 2.994, 14.976], [3.233, 5.089, 16.146], [7.315, 1.845, 19.814], [2.424, 2.093, 18.385], [5.368, 2.998, 12.655], [3.203, 8.55, 13.636], [10.436, 1.205, 12.277], [2.068, 6.066, 13.959], [4.178, 7.208, 15.831]]}, "run_times": ["melt and quench of 2 cells with the learned potential PET-MAD, 64 runs (164 atoms): 2,146 to 8,077 s each on 4 vCPUs (AMD EPYC, Intel Xeon).", "r²SCAN relaxation, 128 runs (164 atoms): 296 to 2,464 s each on 16 vCPUs (AMD EPYC, Intel Xeon).", "HSE06 single point, 4 runs (164 atoms): 992 to 1,272 s each on 16 vCPUs (Intel Xeon)."]}